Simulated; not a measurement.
{"formula": "Na2LiMnF6", "space_group": "P2_1/c", "property": "Bader charges", "method": {"name": "r²SCAN+U (U = 1.7 eV on Mn), with Bader's analysis of the density", "program": "our DFT code", "known_error": "In our tests on over 100 crystals, our DFT code's and VASP's mean charges of an element differed by 0.01 e in the median, and by about 0.3 e at most, in perchlorates, where our DFT code's match a calculation with all the electrons."}, "notes": ["Sites are numbered by element in the order of the structure's list, and are given only where an element's atoms differ by 0.05 e or more.", "A Bader charge is not an oxidation state: in a salt it's usually smaller, and in an alloy it also counts how the atoms share the space.", "Our own script averages the atoms' charges, and gives any maximum of the density on a bond between two like atoms of a non-metal or metalloid to those atoms.", "The remaining notes are on the crystal's structure and ground state.", "In our tests on five chlorides and bromides, the gap in r²SCAN with a U was up to 1.5 eV too narrow. We have tested no fluoride, whose gap may be several eV too narrow.", "r²SCAN+U can choose the wrong magnetic order, or give one to a crystal that really has none."], "caution": "The crystal's structure or ground state is in some doubt; see the notes after the results.", "values": {"mean_charges_e": {"Na": 0.91, "Li": 0.92, "Mn": 2.03, "F": -0.8}, "charges_of_unlike_sites_e": {"F1": -0.85, "F2": -0.77, "F3": -0.76}, "mean_basin_volumes_Å3": {"Na": 8.1, "Li": 3.0, "Mn": 7.4, "F": 14.1}}, "structure": {"cell": {"a": 5.387, "b": 5.475, "c": 9.102, "beta": 124.03}, "sites": [["Na", "4e", 0.2196, 0.0551, 0.7407], ["Li", "2a", 0, 0, 0], ["Mn", "2d", 0.5, 0, 0.5], ["F", "4e", 0.1409, 0.213, 0.4486], ["F", "4e", 0.2618, 0.7202, 0.4451], ["F", "4e", 0.365, 0.0361, 0.2628]], "relaxed_in": "r²SCAN+U (U = 1.7 eV on Mn)", "starting_structure": "a calculated one from the Open Quantum Materials Database"}, "ground_state": {"method": "r²SCAN+U", "program": "our DFT code", "energy_above_hull_meV_per_atom": 12, "magnetic_order": "ferromagnetic", "kind_of_order_is_decided_in_this_method": false}, "notes_on_the_results": {"notes": ["The remaining notes are on the crystal's structure and ground state.", "The magnetic order is undecided, since the lowest states are too close to rank with confidence.", "The gap depends on the order: in r²SCAN+U and on the same k-points, another state, with opposed spins and no net moment, has a gap that is 0.09 eV wider."]}, "run_times": {"this_property": ["Our DFT code, r²SCAN+U single point with Bader charges (20 atoms, 192 k-points, spin-polarised): 41 s on 16 vCPUs (AMD EPYC)."]}}